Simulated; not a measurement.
{"what": "Modifying a surface, as before an etch: added HCl, on a rearranged form of bare monoclinic HfO₂(001)", "coverage": "6 HCl molecules in the cell, which is 5.7 per nm², or 3/2 for each (1×1) cell of the unreconstructed face", "series": "The coverage changes, through 1, 3, 6, 9 and 12 in the cell.", "method": "Plane-wave PAW DFT in our DFT code, with a smooth cutoff centred on 570 eV, a Γ-centred 2×2 mesh, a dipole correction, and Gaussian smearing of 0.02 eV, extrapolated to zero. Slabs and gases were relaxed in r²SCAN+rVV10. RPBE, rev-vdW-DF2 and HSE06 are single points on the r²SCAN+rVV10 structures and lattice, and of those only rev-vdW-DF2 has dispersion. The cell keeps the untreated lattice, so a modified layer can be strained. Energies have no zero-point, thermal or spin–orbit terms, and none is a barrier. Each slab's energy had a search for lower electronic states, spin-polarised ones included (a lighter one in HSE06). Each gas is the lowest of a few shapes, in each functional's own lowest spin, which needn't be the measured ground state.", "starting_surface": "Hf₃₂O₆₄, over 105.5 Å². The slab was cut from the bulk crystal, with 4 trilayers, of which the lowest is held. Its back is bare and relaxed. All that, and any count in its name, describes the surface as it was first made. A further search with nothing added, on learned potentials and then in DFT, found a rearranged form, which is the start here. Its energy against the first, in eV a cell, is -0.35 in r²SCAN+rVV10, -0.07 in RPBE and -0.15 in rev-vdW-DF2. Back bonds broken: 2 Hf–O. New ones: 2 Hf–O. A real surface needn't have this form.", "search": "Basin hopping with short anneals, on the learned potentials PET-MAD-XS and PET-MAD-S (1.6), which have no spin, tried 11,867 structures, with the added atoms on the surface, in its bonds and beneath it. From the lowest, 400 more were tried on another learned potential. The lowest from a search that began on the surface as it was first made was a start and a candidate too. The lowest structures on like materials, at a lower coverage (repeated at other sites), at a neighbouring coverage (after a further search) and with other added elements were also tried here, first on a learned potential. The surface's own atoms could move, but none was added or lost. A structure didn't count if a molecule had come off (but for a hydride that hydrogen bonds hold), if two like added atoms had bonded, if one lay among the held atoms, or if it stood over 6 Å above the starting top. DFT calculated 21 of them and relaxed 18, with PET-MAD-S choosing the optimiser's steps. The lowest in this cell needn't be the real surface's form, nor one that it can reach.", "known_errors": "This surface's values haven't been checked against measurements. On elemental metals, r²SCAN+rVV10 overbound 14 measured adatoms by a mean 12% of their bonds (0.41 eV), and RPBE erred by 5%. Against nine measured enthalpies of reactions among main-group gases, the bare electronic energies were off by a mean 2% (0.16 eV) in r²SCAN+rVV10, 8% in RPBE, 5% in rev-vdW-DF2 and 2% in HSE06. Against four of tungsten's fluorides, which also lack spin–orbit coupling, r²SCAN+rVV10 overbound by a mean 7% (0.9 eV). Removal energies haven't been checked against measurements, and aren't etch rates. They can jump by several eV between coverages, with how well the hole heals. Of about 1,600 whose remaining atoms another calculation also reached, a fifth were over 10% lower with the rest in its lowest known form. RPBE's removal energies can be far below the others'. In one test each on Si, TiN and HfO₂, relaxing the slabs in RPBE at its own volume raised them by 1, 5 and 19% (up to 0.65 eV), which closed under a fifth of that difference. A second search, twice as hard and from another seed, ended over 0.05 eV a cell above or below the first in 3 of 78 plain overlayers, and in 33 of 76 rebuilt layers. Those 33 differed by a median 3% of the mean reaction energy (0.04 eV), and four by over 10%. On the same structures and one k-point, VASP differed from our DFT code by a mean 0.7% in both 173 reaction energies (0.01 eV) and 100 removal energies (0.03 eV). Lower structures can still have been missed. A rebuilt layer's shift of levels depends on the structure that its search ended in, which all the methods share. In 76 such layers a second search moved it by a mean 22% (0.24 eV) in r²SCAN+rVV10, and by up to 2 eV, with a change of sign. It moved 78 plain overlayers' shifts by a mean 4%, and seven of those by 0.05 to 0.5 eV.", "lowest_structure_in_r²SCAN+rVV10": "Back bonds broken in the cell: 2. Added atoms that lie beneath a neighbour, other than H on N, O or a halogen: 0. Still whole: 0 of the 6 HCl. New bonds among the surface's own atoms: 3 Hf–O. These changes count from the rearranged start. Of the back bonds of the surface as it was first made it breaks fewer (none), so some may only undo that rearrangement.", "reaction_energies_eV (negative is downhill)": [{"reaction": "HCl(g) → HCl(surface, split or whole)", "mean_from_the_starting_surface": {"r²SCAN+rVV10": -1.8, "RPBE": -0.75, "rev-vdW-DF2": -1.51, "HSE06": -1.4}, "methods_on_its_sign": "they agree", "mean_from_3_to_6_in_the_cell": {"r²SCAN+rVV10": -1.38, "RPBE": -0.24, "rev-vdW-DF2": -1.08, "HSE06": -0.98}}], "taking_off_an_atom": {"about": "The energy to take one atom of the surface into the gas, alone or with ligands from within 5 Å. PET-MAD-S ranked up to 12 unlike atoms that have enough within that reach, mostly with only their own and the nearest others, and DFT relaxed what the easiest of those left behind. That had no further search, so each value is an upper bound on its reaction's energy in this cell. A lone atom was taken from a modified site. Bonds and moves are net changes, since a like atom can drop into the hole. Only these products were tried.", "from_this_surface": [{"leaves_as": "HfCl₄(g)", "its_unpaired_electrons_in_r²SCAN+rVV10": 0, "energy_eV": {"r²SCAN+rVV10": 4.52, "RPBE": 0.35, "rev-vdW-DF2": 3.61, "HSE06": 2.65}, "methods_on_the_sign": "they agree", "bonds_cut": {"Hf–O": 5, "Hf–Cl": 4}, "net_bonds_gained_by_the_rest": {"Hf–O": 1, "Hf–Cl": -1}, "its_ligands": "It had 2 of its 4 ligands, and took 2 from other atoms.", "atoms_tried": 7, "largest_move_of_the_rest_Å": 2.37}, {"leaves_as": "H₂O(g)", "its_unpaired_electrons_in_r²SCAN+rVV10": 0, "energy_eV": {"r²SCAN+rVV10": 1.65, "RPBE": 0.67, "rev-vdW-DF2": 1.38, "HSE06": 1.31}, "methods_on_the_sign": "they agree", "bonds_cut": {"Hf–O": 2, "O–H": 1}, "its_ligands": "It had 1 of its 2 ligands, and took 1 from other atoms.", "atoms_tried": 12, "largest_move_of_the_rest_Å": 0.59}]}, "the_modified_layer": {"about": "All in r²SCAN+rVV10, as means over each group. For the surface's own atoms, two numbers are the values before and after the modification. Bonds are judged by distance. A back bond joins two of the starting surface's atoms, other than H and terminal groups, and counts as broken once it's 25% longer or another atom has gone into it. ICOHP (more negative for a stronger covalent bond, and not a bond energy) and the bond order ICOBI come from our DFT code's own, still provisional projection, and compare only between bonds of the same elements. Bader's charges are left out where their basins are in doubt. Löwdin's depend on the projection, and show only trends.", "added_atoms": [{"atoms": "3 Cl, bonded to 2 Hf", "height_over_those_Å": 1.96, "Bader_charge_e": -0.69, "Löwdin_charge_e": -0.32, "Cl–Hf": {"length_Å": 2.635, "range_Å": [2.52, 2.81], "ICOHP_eV": -3.05, "ICOBI": 0.45}}, {"atoms": "3 Cl, bonded to 1 Hf", "height_over_those_Å": 2.14, "Bader_charge_e": -0.71, "Löwdin_charge_e": -0.42, "Cl–Hf": {"length_Å": 2.527, "range_Å": [2.4, 2.6], "ICOHP_eV": -4.09, "ICOBI": 0.65}}, {"atoms": "6 H, bonded to 1 O", "height_over_those_Å": 0.91, "Bader_charge_e": 0.63, "Löwdin_charge_e": 0.41, "H–O": {"length_Å": 0.969, "ICOHP_eV": -9.01, "ICOBI": 0.74}}], "lowest_and_highest_added_atom_over_the_starting_top_Å": [0.4, 1.29], "mean_distance_to_the_nearest_like_added_atom_Å": {"Cl": 3.5, "H": 3.11}, "the_surface's_atoms": [{"atoms": "5 Hf, bonded to 1 Cl of the added atoms", "rise_Å": -0.14, "Bader_charge_e": [2.65, 2.69], "change_of_Löwdin_charge_e": -0.04, "back_bonds_an_atom": {"before": 5.6, "kept": 5.4, "broken": 0.2, "new": {"O": 0.2}}, "kept_back_bonds": {"to": "O", "length_Å": [2.099, 2.113], "ICOHP_eV": [-5.2, -4.76], "ICOBI": [0.651, 0.565]}}, {"atoms": "2 Hf, bonded to 2 Cl of the added atoms", "rise_Å": 0.11, "Bader_charge_e": [2.64, 2.69], "change_of_Löwdin_charge_e": -0.08, "back_bonds_an_atom": {"before": 5.0, "kept": 4.5, "broken": 0.5, "new": {"O": 0.5}}, "kept_back_bonds": {"to": "O", "length_Å": [2.057, 2.113], "ICOHP_eV": [-5.58, -4.7], "ICOBI": [0.713, 0.572]}}, {"atoms": "6 O, bonded to 1 H of the added atoms", "rise_Å": -0.14, "Bader_charge_e": [-1.27, -1.3], "change_of_Löwdin_charge_e": -0.02, "back_bonds_an_atom": {"before": 2.0, "kept": 1.8, "broken": 0.2, "new": {"Hf": 0.2}}, "kept_back_bonds": {"to": "Hf", "length_Å": [1.955, 2.097], "ICOHP_eV": [-7.21, -4.89], "ICOBI": [0.956, 0.571]}}], "broken_back_bonds_in_the_cell": 2}, "levels_eV": {"about": "The edges are the highest filled and lowest empty levels on the mesh, from the vacuum over the top face. The whole slab's are often states of its untreated back, so the upper half's take only levels with a third or more of their weight above about the starting slab's middle, and can jump by 1 eV or more as a level crosses that share. They are a thin slab's, which may be surface states, and aren't the bulk's ionisation energy or electron affinity.", "edges": {"r²SCAN+rVV10": {"before": {"whole_slab": [-7.71, -3.46], "upper_half": [-8.09, -3.24]}, "after": {"whole_slab": [-7.57, -3.52], "upper_half": [-7.57, -3.25]}}, "HSE06": {"before": {"whole_slab": [-8.45, -3.1], "upper_half": [-8.83, -2.92]}, "after": {"whole_slab": [-8.21, -3.14], "upper_half": [-8.21, -2.83]}}}, "rise_of_the_vacuum_level_over_the_held_atoms'_potential": {"r²SCAN+rVV10": 0.05, "RPBE": 0.13, "rev-vdW-DF2": 0.02, "HSE06": 0.03}}, "other_structures": {"others_that_r²SCAN+rVV10_relaxed_to_within_0.01_to_0.2_eV_a_cell": 8, "some_with_other_sites_or_bonds (which needn't be the next lowest)": [{"r²SCAN+rVV10_energy_above_this_one_eV_a_cell": 0.02, "added_atoms": "6 H bonded to 1 O; 4 Cl bonded to 2 Hf; 2 Cl bonded to 1 Hf. Broken bonds of the surface's own: 2. New ones: 2."}, {"r²SCAN+rVV10_energy_above_this_one_eV_a_cell": 0.52, "added_atoms": "6 H bonded to 1 O; 3 Cl bonded to 1 Hf; 3 Cl bonded to 2 Hf. Broken bonds of the surface's own: 0."}]}, "structure": {"about": "Relaxed in r²SCAN+rVV10, in Cartesian Å, and without its 56 deepest atoms.", "cell": [[10.179, 0.0, 0.0], [0.0, 10.368, 0.0], [0.0, 0.0, 29.0]], "added": ["Cl 4.97 1.11 13.32", "Cl 5.09 6.41 13.25", "Cl 9.37 9.38 12.95", "Cl 2.86 3.91 12.91", "H 2.46 1.52 12.87", "H 2.47 6.70 12.85", "Cl 2.65 9.09 12.79", "H 7.32 6.52 12.77", "Cl 8.26 3.88 12.77", "H 7.41 1.05 12.76", "H 5.80 9.50 12.49", "H 5.84 4.32 12.43"], "others": ["O 7.83 6.76 11.98", "O 2.34 1.37 11.93", "O 2.39 6.53 11.91", "O 7.66 1.14 11.83", "O 5.65 9.29 11.55", "O 5.62 4.12 11.50", "Hf 3.94 5.42 11.14", "Hf 3.91 0.25 11.13", "O 0.62 4.55 11.08", "Hf 9.09 5.39 10.93", "Hf 9.28 0.15 10.84", "Hf 1.65 2.92 10.71", "Hf 6.84 2.67 10.67", "Hf 1.71 8.00 10.57", "Hf 6.76 7.88 10.56", "O 10.08 1.94 10.44", "O 10.11 7.08 10.38", "O 0.89 9.84 10.32", "O 5.21 1.54 10.29", "O 5.20 6.69 10.22", "O 3.30 3.94 9.81", "O 3.39 9.07 9.79", "O 8.32 9.08 9.72", "O 8.31 3.93 9.71", "O 2.84 1.26 9.47", "O 2.81 6.43 9.45", "O 7.89 6.43 9.36", "O 7.92 1.26 9.34", "O 5.99 3.52 8.89", "O 5.98 8.72 8.83", "O 1.07 3.34 8.69", "Hf 4.32 2.35 8.48", "O 1.18 8.28 8.45", "Hf 9.45 2.42 8.44", "Hf 4.29 7.57 8.43", "Hf 9.47 7.54 8.40", "Hf 2.02 10.12 8.20", "Hf 2.12 4.95 8.08", "Hf 7.15 4.94 8.04", "Hf 7.19 10.15 8.03"]}, "run_times": ["r²SCAN+rVV10 relaxation of the starting surface in our DFT code, with other functionals' single points, 2 runs (96 atoms): 621 to 896 s each on 16 vCPUs (AMD EPYC).", "r²SCAN+rVV10 relaxations of a gas in our DFT code, with other functionals' single points, 3 runs (2 to 5 atoms): 191 to 800 s each on 8 vCPUs (AMD EPYC).", "relaxations with the treatment undone, on the learned potential PET-MAD-S (1.6): 47 s on 16 vCPUs (AMD EPYC 9755).", "HSE06 single points in our DFT code, from r²SCAN+rVV10's states, 2 runs (96 to 103 atoms): 2,019 to 6,119 s each on 32 vCPUs (AMD EPYC 9755, Intel Xeon).", "basin hopping on the learned potentials PET-MAD-XS and PET-MAD-S (1.6), 3 runs (108 atoms): 2,520 to 2,847 s each on 16 vCPUs (AMD EPYC, Intel Xeon).", "random changes to structures, with no calculation, 2 runs: 8 to 9 s each on 4 vCPUs (AMD EPYC).", "relaxations with a learned potential, and not DFT, 6 runs (108 atoms): 1 to 39 s each on one shared H100.", "r²SCAN+rVV10 relaxations of a coverage's candidates in our DFT code, with other functionals' single points (108 atoms): 3,641 s on 16 vCPUs (AMD EPYC).", "r²SCAN+rVV10 relaxations of the surfaces that products leave behind, in our DFT code, with other functionals' single points (103 atoms): 2,581 s on 16 vCPUs (AMD EPYC)."]}